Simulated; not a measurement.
{"formula": "VWMoCr", "space_group": "F-43m", "property": "orbital make-up of the electronic states", "method": {"name": "r²SCAN, with Löwdin's projections of the states", "program": "our DFT code", "known_error": "In our tests on 61 crystals, our DFT code and VASP agreed within 0.05 eV on a centre and 1 point on a share nine times in ten, but another choice of orbitals often changes a share by 10 to 60% of itself, and typically moves a centre by 0.1 eV, or by 0.3 for an early metal's d and 0.7 for a metal's p."}, "notes": ["Our DFT code projects the states on free atoms' orbitals, made orthogonal by Löwdin's method, and our own script averages over energy, so counts and shares are approximate.", "A shell's centre is the mean energy of the middle 80% of its filled states, over all its element's atoms, and its marks are the means around their 10% and 90% points. Its count includes its share of the bonds, so a formally empty shell has one too.", "Energies are from the Fermi level, and states are counted down to −17 eV. A shell may have gaps between its marks, so its centre is a mean and needn't be a level. Weight in a distant band can pull a mark far out, and the centre too.", "Densities of states are of both spins, and are converged to about 5%, except beside narrow peaks and in dips. Those at the Fermi level are averaged over about 0.1 eV, so beside a steep edge they take in its tail.", "The rest of the states lies in shells that aren't named, such as most elements' outer s, or in no orbital, as between the atoms. Most metals' empty p shells aren't projected on, so their neighbours' counts and shares take in part of that weight.", "These states are calculated without spin–orbit coupling, which would split W 5d.", "The remaining notes are on the crystal's structure and ground state.", "r²SCAN puts the magnetic metals Cr, Fe and Co too low in energy beside many of their compounds, so one that has been made can seem unstable, most of all where that element is among its competing phases.", "r²SCAN can give a metal moments that are too large, or that the real one lacks, and can choose the wrong order."], "structure": {"cell": {"a": 6.106}, "sites": [["V", "4a", 0, 0, 0], ["W", "4b", 0.5, 0.5, 0.5], ["Mo", "4c", 0.25, 0.25, 0.25], ["Cr", "4d", 0.75, 0.75, 0.75]], "relaxed_in": "r²SCAN", "starting_structure": "a calculated one from the Alexandria database"}, "values": {"filled_shells": {"V 3d": {"electrons_per_atom": 3.8, "centre_eV": -1.67, "lower_mark_eV": -3.8, "upper_mark_eV": -0.4}, "W 5d": {"electrons_per_atom": 4.9, "centre_eV": -2.59, "lower_mark_eV": -4.2, "upper_mark_eV": -0.8}, "Mo 4d": {"electrons_per_atom": 5.4, "centre_eV": -2.48, "lower_mark_eV": -4.3, "upper_mark_eV": -0.7}, "Cr 3d": {"electrons_per_atom": 5.1, "centre_eV": -1.75, "lower_mark_eV": -3.7, "upper_mark_eV": -0.4}}, "states_at_the_fermi_level_per_eV_per_atom": 0.62, "mean_states_per_eV_per_atom_in_ranges_from_the_fermi_level": {"−1.5 to 0 eV": 1.31, "−0.3 to 0 eV": 0.82, "0 to 0.3 eV": 0.41, "0 to 1.5 eV": 0.58}, "shares_at_the_fermi_level_percent": {"Cr 3d": 35, "Mo 4d": 21, "V 3d": 17, "W 5d": 11, "the rest": 16}, "states_at_the_fermi_level_per_eV_per_atom_of_its_element": {"V 3d": 0.43, "W 5d": 0.28, "Mo 4d": 0.51, "Cr 3d": 0.88}}, "ground_state": {"method": "r²SCAN", "program": "our DFT code", "energy_above_hull_meV_per_atom": 96, "magnetic_order": "ferrimagnetic"}, "notes_on_the_results": {"notes": ["Within 1.5 eV of the Fermi level the density of states, per eV and atom and averaged over about 0.1 eV, is highest (1.74) at −0.95 eV. It stays above half of that from −2.73 to −0.23 eV, which reaches beyond those 1.5 eV. Within 1.5 eV of the Fermi level it is lowest (0.30) at +0.40 eV."]}, "run_times": {"this_property": ["Our DFT code, r²SCAN single point with density of states, 2 runs (4 atoms, 19×19×19 k-mesh for the density of states, spin-polarised): 53 s (10×10×10 k-mesh) and 2.0 min (15×15×15 k-mesh) on 4 vCPUs (AMD EPYC)."]}}